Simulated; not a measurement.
{"formula": "FeOSe", "space_group": "P2_1/c", "property": "electronic permittivity and Born charges", "method": {"name": "HSE06 perturbation theory, with the ions held, on the structure from r²SCAN, in its magnetic order", "program": "dft", "known_error": "In our tests of HSE06 on 15 magnetic insulators, beside four in which it gave no value or didn't finish, the electronic permittivity was typically 6% from the measured one, and no crystal's mean error was much over 10%, except in two compounds of Eu, whose values were 20 and 51% too high."}, "notes": ["The indices and the reflectance, at normal incidence, hold well below the gap and above the vibrations, and the polarisability is by Clausius and Mossotti's relation. A single permittivity is a mean over directions, and the single index and the reflectance follow from the mean electronic permittivity. The principal indices are listed lowest first, and the birefringence is their spread.", "Tensors have x along a and y in the plane of a and b, and a Born tensor is that of the atom at its site's listed position, with a row for each direction of the field.", "The structure's stability wasn't tested in HSE06.", "The remaining notes are on the crystal's structure and ground state.", "r²SCAN can choose the wrong magnetic order, or give one to a crystal that really has none."], "caution": "Some of these results are doubtful; see the notes after them.", "values": {"electronic_permittivity": 8.41, "refractive_index": 2.9, "principal_refractive_indices": [2.631, 2.927, 3.12], "birefringence": 0.489, "reflectance_below_the_gap": 0.237, "electronic_polarisability_Å3_per_formula_unit": 7.25, "electronic_permittivity_tensor": [[8.31, 0, -1.41], [0, 8.57, 0], [-1.41, 0, 8.35]], "born_charges_e": [{"site": "Fe", "mean": 2.35, "tensor": [[2.76, 0.15, 0.06], [-0.22, 2.0, 0], [-0.02, -0.24, 2.27]]}, {"site": "O", "mean": -2.37, "tensor": [[-2.56, 0.14, 0.42], [0.43, -2.19, -0.32], [0.49, -0.22, -2.36]]}, {"site": "Se", "mean": 0.03, "tensor": [[-0.2, 0.94, -0.48], [0.8, 0.19, -1.06], [-0.47, -0.72, 0.09]]}]}, "structure": {"cell": {"a": 5.741, "b": 5.471, "c": 5.617, "beta": 104.6}, "sites": [["Fe", "4e", 0.206, 0.0194, 0.2331], ["O", "4e", 0.1501, 0.1094, 0.8492], ["Se", "4e", 0.3221, 0.5995, 0.1756]], "relaxed_in": "r²SCAN", "starting_structure": "a calculated one from the Alexandria database"}, "ground_state": {"method": "r²SCAN", "program": "dft", "energy_above_hull_meV_per_atom": 460, "magnetic_order": "antiferromagnetic"}, "notes_on_the_results": {"notes": ["Those differ slightly, which adds to the error of any difference between the runs, and can by itself fail a check.", "The field's first k-mesh was too coarse, so HSE06's response is from a finer one.", "Where the gap without exact exchange is narrow or closed, as it is here, HSE06's electronic permittivity can be far off.", "The remaining notes are on the crystal's structure and ground state.", "Without a U, the gap in r²SCAN of a compound with moments on an open d shell can be several times too narrow."]}, "run_times": {"this_property": ["HSE06 single point (12 atoms, 40 k-points, spin-polarised): 40 s on 16 vCPUs (AMD EPYC).", "HSE06 DFPT permittivity and Born charges with their ground state (12 atoms, 40 k-points, spin-polarised): 41 min on 32 vCPUs (AMD EPYC).", "PBEsol+U single point, 4 runs (12 atoms, spin-polarised): from 9 s (36 k-points, light settings) to 19 s (60 k-points) on 4 vCPUs (AMD EPYC), summing to 55 s.", "PBEsol+U single point (12 atoms, 240 k-points, spin-polarised): 21 s on 16 vCPUs (AMD EPYC).", "PBEsol+U search for the lowest filling of the orbitals, 2 runs (12 atoms, 20 k-points, spin-polarised, light settings): 9 to 34 s each on 4 vCPUs (AMD EPYC).", "PBEsol+U single point with band energies, 5 runs (12 atoms, 240 k-points, spin-polarised): from 14 s (bands at 61 k-points) to 43 s (bands at 355 k-points) on 16 vCPUs (AMD EPYC), summing to 1.9 min.", "HSE06 DFPT permittivity and Born charges with their ground state (12 atoms, 192 k-points, further k-points of its own for the field's response, spin-polarised): 40 min on 32 vCPUs (AMD EPYC).", "Together these used 44 vCPU-hours."]}}